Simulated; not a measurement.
{"formula": "KSmPdO3", "space_group": "C2/m", "property": "band gap", "method": {"name": "HSE06, without phonons or spin–orbit coupling", "program": "our DFT code", "known_error": "We have no test on such crystals, and in our tests on nine compounds of Pd, Pt or Ir without moments, none an oxide, fluoride or chloride, HSE06 missed the measured gap by 0.3 eV on average, either way."}, "notes": ["Real 4f levels can lie within the gap, and absorb light below it.", "Coordinates of k are in the reciprocal axes of the conventional cell.", "The remaining notes are on the crystal's structure and ground state.", "Sm is calculated as trivalent, with its 4f electrons held in the core, so their moment and levels are left out. Its PAW file is pslibrary's, regenerated with an added f projector that was set by agreement with VASP.", "Sm's empty 4f level may really lie below the conduction band, and narrow the gap."], "structure": {"cell": {"a": 13.119, "b": 3.922, "c": 7.361, "beta": 104.68}, "sites": [["K", "4i", 0.1433, 0, 0.0642], ["Sm", "4i", 0.1496, 0, 0.5774], ["Pd", "4i", 0.4933, 0, 0.7252], ["O", "4i", 0.0063, 0, 0.309], ["O", "4i", 0.3305, 0, 0.6325], ["O", "4i", 0.3474, 0, 0.2239]], "relaxed_in": "r²SCAN", "starting_structure": "a measured one from the Crystallography Open Database"}, "values": {"band_gap_eV": 2.41, "gap_type": "indirect", "valence_top_at": "zone-boundary point k = (0.5, 0.5, 0)", "conduction_bottom_at": "zone-boundary point k = (1, 0, 0)", "least_direct_gap_eV": 2.67, "least_direct_gap_at": "zone-boundary point k = (1, 0, 0)"}, "ground_state": {"method": "r²SCAN", "program": "our DFT code", "energy_above_hull_meV_per_atom": 0, "band_gap_eV": 0.97, "magnetic_order_without_4f_moments": "none"}, "run_times": {"this_property": ["Our DFT code, HSE06 single point with band energies (12 atoms, 96 k-points, bands at 3 k-points): 48 min on 16 vCPUs (AMD EPYC)."]}}